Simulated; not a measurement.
{"formula": "PtZn", "space_group": "P4/mmm", "property": "electric field gradients and quadrupole couplings", "method": {"name": "r²SCAN", "program": "dft", "known_error": "In our tests on 74 crystals, 83 quadrupole couplings of various elements lay typically 10% from the measured ones, and within 25% four times in five, though small ones can be far off."}, "notes": ["The gradients are for atoms at rest. Vzz is the tensor's principal value of largest size. A coupling is the size of eQVzz/h, for the isotope's tabulated quadrupole moment Q (Stone, IAEA, INDC(NDS)-0833, 2021).", "Spin–orbit coupling is left out, which can move the gradients at and beside Pt. In our tests it moved some heavy elements' by next to nothing, and Bi's in Bi₂Se₃ by over half."], "caution": "The crystal's structure or ground state is in some doubt; see the notes after the results.", "structure": {"cell": {"a": 2.855, "c": 3.471}, "sites": [["Pt", "1a", 0, 0, 0], ["Zn", "1d", 0.5, 0.5, 0.5]], "relaxed_in": "r²SCAN", "starting_structure": "a measured one from the Crystallography Open Database"}, "values": {"sites": {"Pt": {"Vzz_1e21_V_per_m2": null}, "Zn": {"Vzz_1e21_V_per_m2": -2.16, "asymmetry": 0.0, "Vzz_axis": "along c", "isotope": "67Zn", "quadrupole_coupling_size_MHz": 6.38, "highest_NQR_line_MHz": 1.91}}}, "ground_state": {"method": "r²SCAN", "program": "dft", "energy_above_hull_meV_per_atom": 0, "magnetic_order": "none"}, "notes_on_the_results": {"notes": ["In 10²¹ V/m², Vzz comes out as +18.1 (asymmetry 0.00) at Pt. That isn't given as a value, since it's what is left of large parts that cancel, on which our codes have disagreed.", "The remaining notes are on the crystal's structure and ground state.", "Learned potentials relaxed some other structures of this formula and put them higher, and DFT didn't calculate them, so one may still be lower."]}, "run_times": {"this_property": ["r²SCAN single point with electric field gradients, 2 runs (2 atoms): 7 s (13,600 k-points) and 16 s (34,496 k-points) on 4 vCPUs (AMD EPYC)."]}}